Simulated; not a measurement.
{"formula": "BiOCl", "space_group": "P4/nmm", "property": "the optical frequencies, with the atoms that move in each", "method": {"name": "lattice dynamics at Γ, starting from the crystal as relaxed in revTPSS", "program": "VASP 6.6.1", "run_in": "revTPSS", "as_run": ["VASP calculated the vibrations at Γ from displacements in revTPSS, for the relaxed crystal."], "in_general": "The harmonic frequencies at the zone centre of the primitive cell are calculated in the ground state's own method and magnetic order, for a metal or an insulator. They leave out the longitudinal shift, anharmonicity and the rest of the zone, so they can't show that a crystal is stable. Against 15 or more crystals' measurements, r²SCAN's and HSE06's highest frequency was typically 2 or 3% off, more if soft. Our DFT code gives the force constants, or VASP the forces on displaced atoms, from which our own scripts take them. The scripts impose the crystal's symmetry and the acoustic sum rule, and find the modes."}, "notes": ["VASP calculated the vibrations at Γ from displacements in revTPSS, for the relaxed crystal."], "values": {"lowest_optical_vibration_at_Γ_in_cm⁻¹": 72, "highest_vibration_at_Γ_without_the_longitudinal_shift_in_cm⁻¹": 474}, "structure": {"origin_choice": 2, "cell": {"a": 3.903, "c": 7.454}, "sites": [["Bi", "2c", 0.25, 0.25, 0.1691], ["O", "2a", 0.75, 0.25, 0], ["Cl", "2c", 0.25, 0.25, 0.653]], "relaxed_in": "revTPSS", "starting_structure": "a measured one from the Crystallography Open Database"}, "notes_on_the_results": {"notes": ["Optical vibrations at Γ in cm⁻¹, each with the element that has the largest share of its kinetic energy: 72 (×2, 100% Bi), 95 (×2, 80% Cl), 129 (84% Cl), 139 (70% Bi), 144 (×2, 100% Cl), 192 (70% Cl), 294 (×2, 91% O), 396 (100% O), 440 (×2, 100% O), 474 (94% O). In a polar crystal these are the transverse frequencies.", "Each element's frequency in cm⁻¹, if one of its atoms moved in every primitive cell, all in step, with the other atoms held, as a root mean square over sites and directions: Bi 96, O 390 and Cl 140. That leaves out the forces between an atom and its own copies, the nearest 3.9 Å away, so an atom that moved alone could be far faster. The root mean square of all the frequencies at Γ, with the three acoustic ones as zero, is 245 cm⁻¹."]}, "run_times": {"this_calculation": ["VASP, revTPSS forces in one displaced cell for Γ phonons, 8 runs (6 atoms, 128 k-points): 32 s to 6.4 min each on 16 vCPUs, summing to 13 min."]}}